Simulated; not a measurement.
{"formula": "Ti5VPt2", "space_group": "P-4m2", "property": "orbital make-up of the electronic states", "method": {"name": "r²SCAN, with Löwdin's projections of the states", "program": "our DFT code", "known_error": "In our tests on 61 crystals, our DFT code and VASP agreed within 0.05 eV on a centre and 1 point on a share nine times in ten, but another choice of orbitals often changes a share by 10 to 60% of itself, and typically moves a centre by 0.1 eV, or by 0.3 for an early metal's d and 0.7 for a metal's p."}, "notes": ["Our DFT code projects the states on free atoms' orbitals, made orthogonal by Löwdin's method, and our own script averages over energy, so counts and shares are approximate.", "A shell's centre is the mean energy of the middle 80% of its filled states, over all its element's atoms, and its marks are the means around their 10% and 90% points. Its count includes its share of the bonds, so a formally empty shell has one too.", "Energies are from the Fermi level, and states are counted down to −12 eV, or −17 for Ti 3d and V 3d. A shell may have gaps between its marks, so its centre is a mean and needn't be a level. Weight in a distant band can pull a mark far out, and the centre too.", "Densities of states are of both spins, and are converged to about 5%, except beside narrow peaks and in dips. Those at the Fermi level are averaged over about 0.1 eV, so beside a steep edge they take in its tail.", "The rest of the states lies in shells that aren't named, such as most elements' outer s, or in no orbital, as between the atoms. Most metals' empty p shells aren't projected on, so their neighbours' counts and shares take in part of that weight.", "These states are calculated without spin–orbit coupling, which would split Pt 5d.", "The remaining notes are on the crystal's structure and ground state.", "r²SCAN can give a metal moments that are too large, or that the real one lacks, and can choose the wrong order."], "caution": "The crystal's structure or ground state is in some doubt; see the notes after the results.", "structure": {"cell": {"a": 4.985, "c": 5.003}, "sites": [["Ti", "1a", 0, 0, 0], ["Ti", "4k", 0.2492, 0.5, 0.2537], ["V", "1d", 0, 0, 0.5], ["Pt", "2g", 0, 0.5, 0.753]], "relaxed_in": "r²SCAN", "starting_structure": "a calculated one from the Open Quantum Materials Database"}, "values": {"filled_shells": {"Ti 3d": {"electrons_per_atom": 3.0, "centre_eV": -1.46, "lower_mark_eV": -4.5, "upper_mark_eV": -0.3}, "V 3d": {"electrons_per_atom": 3.9, "centre_eV": -1.42, "lower_mark_eV": -4.1, "upper_mark_eV": -0.4}, "Pt 5d": {"electrons_per_atom": 8.8, "centre_eV": -4.23, "lower_mark_eV": -4.8, "upper_mark_eV": -2.9}}, "states_at_the_fermi_level_per_eV_per_atom": 0.79, "mean_states_per_eV_per_atom_in_ranges_from_the_fermi_level": {"−1.5 to 0 eV": 1.34, "−0.3 to 0 eV": 0.91, "0 to 0.3 eV": 0.93, "0 to 1.5 eV": 1.04}, "shares_at_the_fermi_level_percent": {"Ti 3d": 65, "V 3d": 16, "Pt 5d": 7, "the rest": 12}, "states_at_the_fermi_level_per_eV_per_atom_of_its_element": {"Ti 3d": 0.83, "V 3d": 1.02, "Pt 5d": 0.22}}, "ground_state": {"method": "r²SCAN", "program": "our DFT code", "energy_above_hull_meV_per_atom": 2, "magnetic_order": "antiferromagnetic"}, "notes_on_the_results": {"notes": ["Within 1.5 eV of the Fermi level the density of states, per eV and atom and averaged over about 0.1 eV, is highest (1.78) at −0.90 eV. It stays above half of that from −1.43 to −0.12 eV. Within 1.5 eV of the Fermi level it is lowest (0.43) at +0.60 eV.", "The remaining notes are on the crystal's structure and ground state.", "In its magnetic order, a distortion shifts atoms by up to 0.01 Å, which is averaged out in the structure that is given."]}, "run_times": {"this_property": ["Our DFT code, r²SCAN single point with density of states (16 atoms, 7×7×7 k-mesh, 13×13×13 k-mesh for the density of states, spin-polarised): 3.0 min on 16 vCPUs (AMD EPYC)."]}}